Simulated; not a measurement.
{"formula": "CaAl2", "space_group": "Fd-3m", "property": "relaxed structure and ground state", "method": {"name": "LDA", "program": "dft", "in_general": "The crystal is relaxed with density functional theory in a plane-wave PAW code, using LDA, the local density approximation, with spin. DFT starts from a learned potential's guess (PET-MAD or PET-OMat) where that lies near the starting structure, and from the starting structure too where the guess goes far. A few collinear magnetic orders are tried wherever a moment survives, and the relaxation keeps the starting symmetry unless such an order lowers it. All this is at 0 K, for perfectly ordered crystals, without zero-point energy, spin–orbit coupling, a Hubbard U or long-range dispersion forces.", "caveats": ["Its PAW files were made for PBE, and in tests two programs' LDA formation energies typically differed by 0.01 eV per atom, and by 0.02 in oxides."]}, "values": {"volume_Å3_per_atom": 20.17, "density_g_per_cm3": 2.58, "formation_energy_eV_per_atom": -0.378, "band_gap_eV": 0.0, "magnetic_order": "none"}, "structure": {"origin_choice": 2, "cell": {"a": 7.851}, "sites": [["Ca", "8a", 0.125, 0.125, 0.125], ["Al", "16d", 0.5, 0.5, 0.5]], "relaxed_in": "LDA", "starting_structure": "a measured one from the Crystallography Open Database", "before_relaxation": {"space_group": "Fd-3m", "origin_choice": 2, "cell": {"a": 8.02}, "sites": [["Ca", "8a", 0.125, 0.125, 0.125], ["Al", "16d", 0.5, 0.5, 0.5]]}}, "measured": ["Measured at an unlisted temperature: a = 8.020 Å (Zeitschrift für Kristallographie 100, 540, 1939; COD 1010450). Cells that old were often given in kX units, and so may be 0.2% too short. The relaxed volume is 6.2% smaller."], "notes_on_the_results": {"notes": ["Relaxed CaAl₂: space group Fd-3m, 6 atoms in the primitive cell, 20.17 Å³ per atom, 2.58 g/cm³", "Neighbours: Ca has 12 Al at 3.25 Å and 4 Ca at 3.40 Å. Al has 6 Al at 2.78 Å and 6 Ca at 3.25 Å [icosahedron].", "Formation energy: −0.378 eV per atom, from fcc Ca (space group Fm-3m) and fcc Al (space group Fm-3m).", "Magnetism: no moments. No lower state came from starting with parallel or opposed spins.", "Band gap (LDA): none, so it is a metal. The density of states at the Fermi level, averaged over about 0.1 eV, is 0.45 per eV per atom."]}, "run_times": {"this_calculation": ["LDA single point, 11 runs: from 1 s (6 atoms, 4×4×4 k-mesh, spin-polarised) to 13 s (12 atoms, 256 k-points, spin-polarised, light settings) on 4 vCPUs, summing to 47 s.", "LDA relaxation (6 atoms, 7×7×7 k-mesh, 4 steps): 9 s on 4 vCPUs (Intel Xeon).", "LDA single point with band energies (6 atoms, 7×7×7 k-mesh, bands at 72 k-points): 2 s on 4 vCPUs (AMD EPYC).", "Together these used 3.9 vCPU-minutes."]}}